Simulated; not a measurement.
{"formula": "La5In2Ga", "space_group": "Pbam", "property": "orbital make-up of the electronic states", "method": {"name": "r²SCAN, with Löwdin's projections of the states", "program": "our DFT code", "known_error": "In our tests on 61 crystals, our DFT code and VASP agreed within 0.05 eV on a centre and 1 point on a share nine times in ten, but another choice of orbitals often changes a share by 10 to 60% of itself, and typically moves a centre by 0.1 eV, or by 0.3 for an early metal's d and 0.7 for a metal's p."}, "notes": ["Our DFT code projects the states on free atoms' orbitals, made orthogonal by Löwdin's method, and our own script averages over energy, so counts and shares are approximate.", "A shell's centre is the mean energy of the middle 80% of its filled states, over all its element's atoms, and its marks are the means around their 10% and 90% points. Its count includes its share of the bonds, so a formally empty shell has one too.", "Energies are from the Fermi level, and states are counted down to −12 eV, or −17 for La 5d, In 5s, In 5p, Ga 4s and Ga 4p. A shell may have gaps between its marks, so its centre is a mean and needn't be a level. Weight in a distant band can pull a mark far out, and the centre too.", "Densities of states are of both spins, and are converged to about 5%, except beside narrow peaks and in dips. Those at the Fermi level are averaged over about 0.1 eV, so beside a steep edge they take in its tail.", "The rest of the states lies in shells that aren't named, such as most elements' outer s, or in no orbital, as between the atoms. Most metals' empty p shells aren't projected on, so their neighbours' counts and shares take in part of that weight.", "The d shell of La is wide enough to take in part of the neighbours' states, so its weight in the filled states and at the Fermi level can be too high.", "The f shell of La is empty in the free atom, so its count is mixed in from other states, and its weight in the filled states and at the Fermi level depends much on the projection.", "These states are calculated without spin–orbit coupling, which would split In 5p."], "structure": {"cell": {"a": 6.987, "b": 13.547, "c": 5.384}, "sites": [["La", "2a", 0, 0, 0], ["La", "4g", 0.1443, 0.2816, 0], ["La", "4h", 0.1415, 0.5891, 0.5], ["In", "4h", 0.1069, 0.8468, 0.5], ["Ga", "2c", 0, 0.5, 0]], "relaxed_in": "r²SCAN", "starting_structure": "a calculated one from the Alexandria database"}, "values": {"filled_shells": {"La 5d": {"electrons_per_atom": 2.2, "centre_eV": -1.36, "lower_mark_eV": -4.5, "upper_mark_eV": -0.3}, "La 4f": {"electrons_per_atom": 0.1, "centre_eV": -0.79, "lower_mark_eV": -2.8, "upper_mark_eV": -0.2}, "In 5s": {"electrons_per_atom": 1.2, "centre_eV": -5.15, "lower_mark_eV": -5.6, "upper_mark_eV": -4.1}, "In 5p": {"electrons_per_atom": 2.1, "centre_eV": -1.15, "lower_mark_eV": -2.1, "upper_mark_eV": -0.3}, "Ga 4s": {"electrons_per_atom": 1.2, "centre_eV": -5.89, "lower_mark_eV": -6.3, "upper_mark_eV": -5.1}, "Ga 4p": {"electrons_per_atom": 2.0, "centre_eV": -1.39, "lower_mark_eV": -2.2, "upper_mark_eV": -0.4}}, "states_at_the_fermi_level_per_eV_per_atom": 0.67, "mean_states_per_eV_per_atom_in_ranges_from_the_fermi_level": {"−1.5 to 0 eV": 1.0, "−0.3 to 0 eV": 0.87, "0 to 0.3 eV": 0.7, "0 to 1.5 eV": 1.21}, "shares_at_the_fermi_level_percent": {"La 5d": 59, "In 5p": 20, "La 4f": 8, "Ga 4p": 7, "In 5s": 1, "the rest": 6}, "states_at_the_fermi_level_per_eV_per_atom_of_its_element": {"La 5d": 0.63, "La 4f": 0.085, "In 5s": 0.024, "In 5p": 0.53, "Ga 4s": 0.017, "Ga 4p": 0.37}}, "ground_state": {"method": "r²SCAN", "program": "our DFT code", "energy_above_hull_meV_per_atom": 13, "magnetic_order": "none"}, "notes_on_the_results": {"notes": ["Within 1.5 eV of the Fermi level the density of states, per eV and atom and averaged over about 0.1 eV, is highest (1.93) at the upper end of that range. Within 1.5 eV of the Fermi level it is lowest (0.66) at +0.05 eV."]}, "run_times": {"this_property": ["Our DFT code, r²SCAN single point with density of states (16 atoms, 105 k-points, 600-point k-mesh for the density of states): 50 s on 16 vCPUs (AMD EPYC)."]}}